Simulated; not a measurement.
{"formula": "InN", "space_group": "P6_3mc", "property": "relaxed structure and ground state", "method": {"name": "B3LYP", "program": "dft", "in_general": "The crystal is relaxed with density functional theory in a plane-wave PAW code, using B3LYP, a hybrid functional that was fitted to molecules, with a fifth of exact exchange, with spin. DFT starts from a learned potential's guess (PET-MAD or PET-OMat) where that lies near the starting structure, and from the starting structure too where the guess goes far. A few collinear magnetic orders are tried wherever a moment survives, and the relaxation keeps the starting symmetry unless such an order lowers it. All this is at 0 K, for perfectly ordered crystals, without zero-point energy, spin–orbit coupling, a Hubbard U or long-range dispersion forces. Here r²SCAN relaxes each crystal first and searches its magnetic orders. B3LYP then relaxes it again on a coarser k-mesh, and its energy is corrected to the usual mesh by the change that r²SCAN shows between the two. In HSE06, where we tested it, that leaves an error of about 2 meV per atom in an insulator, and up to 20 in a metal. Where both functionals give a crystal no moments and a gap of over 0.15 eV, and r²SCAN shows that the coarser mesh displaces its structure, that is corrected in the same way."}, "structure": {"cell": {"a": 3.575, "c": 5.779}, "sites": [["In", "2b", "1/3", "2/3", 0], ["N", "2b", "1/3", "2/3", 0.3788]], "relaxed_in": "B3LYP", "starting_structure": "a measured one from the Crystallography Open Database", "before_relaxation": {"space_group": "P6_3mc", "cell": {"a": 3.533, "c": 5.693}, "sites": [["In", "2b", "1/3", "2/3", 0], ["N", "2b", "1/3", "2/3", 0.375]]}}, "values": {"volume_Å3_per_atom": 15.99, "density_g_per_cm3": 6.69, "formation_energy_eV_per_atom": 0.106, "band_gap_eV": 0.87, "least_direct_gap_eV": 0.87, "magnetic_order": "none"}, "measured": ["Measured at an unlisted temperature: a = 3.533 Å and c = 5.693 Å (Juza and Hahn, Zeitschrift für anorganische und allgemeine Chemie, 1938; COD 1010169). Cells that old were often given in kX units, and so may be 0.2% too short. The relaxed volume is 3.9% larger. In the measured cell, the relaxed fractional coordinates put every atom within 0.02 Å of its measured place."], "notes_on_the_results": {"notes": ["Relaxed InN: space group P6_3mc, 4 atoms in the primitive cell, 15.99 Å³ per atom, 6.69 g/cm³", "Neighbours: In has 4 N (3 at 2.18 and 1 at 2.19 Å) [InN₄ tetrahedron]. N has 4 In (3 at 2.18 and 1 at 2.19 Å). The shortest In–In distance is 3.55 Å.", "Formation energy: 0.106 eV per atom, from tetragonal In (space group I4/mmm) and N₂ molecules.", "Magnetism: no moments.", "r²SCAN had relaxed the crystal to 15.59 Å³ per atom.", "Band gap (B3LYP): 0.87 eV, direct, at Γ. On this structure r²SCAN has no gap."]}, "run_times": {"this_calculation": ["r²SCAN single point, 5 runs (4 atoms): from 2 s (600 k-points, light settings) to 12 s (4,332 k-points) on 4 vCPUs (Intel Xeon), summing to 27 s.", "r²SCAN relaxation (4 atoms, 847 k-points, 4 steps): 13 s on 4 vCPUs (Intel Xeon).", "r²SCAN relaxation (4 atoms, 4,332 k-points, 2 steps): 10 s on 16 vCPUs (Intel Xeon).", "B3LYP relaxation (4 atoms, 486 k-points, 4 steps): 1.7 min on 16 vCPUs (Intel Xeon).", "r²SCAN single point with band energies, 3 runs (4 atoms, 847 k-points): from 8 s (bands at 259 k-points) to 21 s (bands at 808 k-points) on 4 vCPUs (Intel Xeon), summing to 38 s.", "B3LYP single point (4 atoms, 320 k-points): 26 s on 16 vCPUs (Intel Xeon).", "B3LYP single point with band energies (4 atoms, 320 k-points, bands at 3 k-points): 2.1 min on 16 vCPUs (Intel Xeon).", "Together these used 75 vCPU-minutes."]}}